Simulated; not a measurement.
{"formula": "MgGeO3", "space_group": "Pbca", "property": "point defect", "of": {"defect": "interstitial O"}, "method": {"name": "r²SCAN supercell at one k-point, searched from several starting structures in PBEsol, corrected for its size, and set against HSE06's band edges", "program": "VASP 6.6.1, with our DFT code for the band edges and the permittivity, and pydefect 0.10.1 for the correction", "known_error": "This sort of defect wasn't checked systematically, but donors' levels deeper than 0.1 eV were 0.4 eV from measured ones on average, and anion vacancies' 0.6 eV; formation energies were 0.5 eV off for Schottky and Frenkel pairs, nearly all in halides, and a like calculation of neutral oxygen vacancies was 0.8 eV off."}, "notes": ["Charges from +2 to −2 were calculated, in a supercell of 160 atoms whose images lie 10.4 Å apart. There, at one mean-value k-point, away from Γ, VASP relaxed 16 defect structures with PBEsol, and then, with r²SCAN, the best at each charge that the defect held. A relaxation stops, often at its first step in the second functional, once it is predicted to gain under 4 meV more in the first or 8 meV in the second, and that gain is counted. One that runs out of steps may have up to 50 meV left. The size correction (after Kumagai and Oba) uses a static permittivity of 7.6 to 8.0 by axis.", "The remaining notes are on the crystal's structure and ground state.", "A real form can lie above another if it is made at high pressure or temperature. DFT can also misrank two forms, as r²SCAN puts rutile above anatase, and hcp Co above bcc.", "The gap in r²SCAN is typically 20 to 30% too narrow, by our tests."], "caution": "Some of these results are doubtful; see the notes after them.", "values": {"host_band_gap_eV": 4.99, "stable_charges": [1, 0, -1, -2], "transition_levels": [{"charges": "+1/0", "above_valence_band_eV": 1.16, "below_conduction_band_eV": 3.84}, {"charges": "0/-1", "above_valence_band_eV": 2.5, "below_conduction_band_eV": 2.49}, {"charges": "-1/-2", "above_valence_band_eV": 3.1, "below_conduction_band_eV": 1.9}], "formation_energy_with_fermi_level_at_valence_band_top_eV": {"+1": 1.98, "0": 3.14, "-1": 5.64, "-2": 8.73}, "formation_energy_with_fermi_level_in_mid_gap_eV": 3.14, "growth_for_these_energies": {"favours_the_defect": "most", "chemical_potentials_from_elements_at_0_K_eV": {"O": -1.1}, "in_equilibrium_with": ["O₂ gas at 1000 K and 1 bar"]}, "opposite_growth": {"chemical_potentials_from_elements_at_0_K_eV": {"O": -2.74}, "in_equilibrium_with": ["elemental Ge", "solid Mg₂GeO₄ from the Materials Project"], "adds_to_formation_energy_eV": 1.64}, "unpaired_electrons": {"+1": 1, "0": 0, "-1": 1, "-2": 0}, "capture_of_a_carrier": {"charge_before": -1, "captures": "hole", "zero_phonon_line_eV": 2.5, "relaxation_energy_eV": 1.68, "mean_phonon_energy_meV": null, "huang_rhys_factor": null, "classical_barrier_to_nonradiative_capture_eV": null, "emission_peak_if_radiative_eV": 0.82, "emission_width_at_300_K_eV": 0.73}}, "structure": {"cell": {"a": 5.344, "b": 18.852, "c": 8.947}, "sites": [["Mg", "8c", 0.1506, 0.1233, 0.1569], ["Mg", "8c", 0.1583, 0.1222, 0.5115], ["Ge", "8c", 0.0406, 0.7293, 0.6547], ["Ge", "8c", 0.1939, 0.0278, 0.8398], ["O", "8c", 0.0195, 0.6791, 0.1596], ["O", "8c", 0.0335, 0.6871, 0.4853], ["O", "8c", 0.1283, 0.5557, 0.678], ["O", "8c", 0.1616, 0.1931, 0.7085], ["O", "8c", 0.1696, 0.5696, 0.988], ["O", "8c", 0.184, 0.5647, 0.3379]], "relaxed_in": "r²SCAN", "starting_structure": "a calculated one from the Materials Project"}, "ground_state": {"method": "r²SCAN", "program": "our DFT code", "energy_above_hull_meV_per_atom": 6, "magnetic_order": "none"}, "notes_on_the_results": {"notes": ["Aligned by the mean electrostatic potential, HSE06's valence-band top lies 0.84 eV below r²SCAN's, and its conduction-band bottom 0.31 eV above r²SCAN's, whose gap is 3.84 eV with the supercell's settings. Unless it is said below, a deep level stays put while those edges move, so its depth changes by that edge's shift.", "At a charge of −2, it has 2 Ge at 1.90 to 1.95 Å and 1 Mg at 2.24 Å, and one O atom has moved 0.8 Å away from it. At a charge of −1, with one unpaired electron and 86% of the atoms' spin on two O, it has 2 Ge at 1.94 Å and 1 O at 2.14 Å. At a charge of 0, it has 1 O at 1.63 Å and 1 Ge at 1.92 Å. At a charge of +1, with one unpaired electron and 86% of the atoms' spin on three O, it has 1 O at 1.44 Å.", "From its element at 0 K, whatever else that would form, it costs 1.10 eV less.", "At a charge of −1 the defect can capture a hole from the valence-band top, which frees 2.50 eV. The atoms then rearrange, by 27.3 amu^½ Å in mass-weighted distance, and give 1.68 eV to phonons, so the emission peaks at 0.82 eV. Of that relaxation, 0.19 eV is the correction for the cell's size, mostly for the ions' polarisation beyond it. The motion and its forces are only those within the cell. An atom moves by 1.5 Å or more, so that distance is too long if a like site lies nearer. By the forces that set off that motion, the phonons' mean energy is 29 meV, and so the Huang–Rhys factor is 58. That makes the band 0.52 eV wide at half its height in the cold, and 0.73 eV at 300 K. The two states' parabolas cross 0.10 eV up, which is the classical barrier to capture without light. Any error in HSE06's gap passes into these energies. One pair of parabolas doesn't describe so long a move, so the phonons' energy, the Huang–Rhys factor and the barrier can't be trusted. The hole is taken from its band's edge, though by this method it first traps itself in this crystal, by 0.96 eV, which would lower the zero-phonon line by as much. In our tests in GaN, this method's emission peaks were 0.15 to 0.9 eV too low.", "These numbers aren't settled, and are only for information. With the Fermi level at the valence-band top, the formation energy came out at 3.34 eV at a charge of +2.", "O₂ is taken as no richer than at 1000 K and 1 bar, and all else is at 0 K. With the Fermi level less than 0.63 eV below the conduction-band bottom its energy is below zero, so it would form until it had pushed the Fermi level back.", "Each charge's spin was chosen at a k-point that splits degenerate levels, and in PBEsol unless another came close there, so a higher one may be the true one. Only its likeliest places were calculated, so a lower one may have been missed. Only the nearest neighbours are listed, so longer bonds may be left out. HSE06 often makes so wide a gap too narrow, by a few tenths of an eV or, in the widest, by over 2 eV, so levels may lie further from one edge or both than is given, and one just inside the true gap may be missed. The edges' error also passes into the formation energies of charged states, and of those with a shallow or localised carrier.", "The remaining notes are on the crystal's structure and ground state.", "The crystal lies 6 meV per atom above another structure of this formula, a measured one (COD 9000963) in space group C2/c."]}, "run_times": {"this_property": ["Our DFT code, r²SCAN single point (80 atoms, 12 k-points): 13 s on 16 vCPUs (AMD EPYC).", "Our DFT code, HSE06 single point (80 atoms, 8 k-points): 3.9 min on 32 vCPUs (AMD EPYC).", "Our DFT code, r²SCAN single point with band energies (80 atoms, 24 k-points, bands at 4 k-points): 32 s on 16 vCPUs (AMD EPYC).", "Our DFT code, r²SCAN DFPT Γ-point phonons, permittivity and Born charges with their ground state (80 atoms, 12 k-points, further k-points of its own for the field's response): 18 min on 16 vCPUs (Intel Xeon).", "pydefect, finite-size charge corrections, 16 runs: 2 to 3 s each on 4 vCPUs, summing to 42 s.", "Its runs, timed or not, include those on the perfect crystal, and any on an element, but not those behind its hull of competing phases."]}}